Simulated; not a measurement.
{"formula": "Sr2RhGa7", "space_group": "P-4m2", "property": "Bader charges", "method": {"name": "r²SCAN, with Bader's analysis of the density", "program": "our DFT code", "known_error": "In our tests on over 100 crystals, our DFT code's and VASP's mean charges of an element differed by 0.01 e in the median, and by about 0.3 e at most, in perchlorates, where our DFT code's match a calculation with all the electrons."}, "notes": ["Sites are numbered by element in the order of the structure's list, and are given only where an element's atoms differ by 0.05 e or more.", "A Bader charge is not an oxidation state: in a salt it's usually smaller, and in an alloy it also counts how the atoms share the space.", "Our own script averages the atoms' charges, and gives any maximum of the density on a bond between two like atoms of a non-metal or metalloid to those atoms.", "Electrons between the atoms, as in an electride, count as an atom's unless the density has a maximum there."], "values": {"mean_charges_e": {"Sr": 1.37, "Rh": -0.88, "Ga": -0.26}, "charges_of_unlike_sites_e": {"Ga1": -0.12, "Ga2": -0.22, "Ga3": -0.22, "Ga4": -0.47, "Ga5": -0.18}, "mean_basin_volumes_Å3": {"Sr": 18.8, "Rh": 23.2, "Ga": 20.2}}, "structure": {"cell": {"a": 4.332, "c": 10.782}, "sites": [["Sr", "2g", 0, 0.5, 0.2473], ["Rh", "1a", 0, 0, 0], ["Ga", "1b", 0.5, 0.5, 0], ["Ga", "1c", 0.5, 0.5, 0.5], ["Ga", "1d", 0, 0, 0.5], ["Ga", "2g", 0, 0.5, 0.6357], ["Ga", "2g", 0, 0.5, 0.8755]], "relaxed_in": "r²SCAN", "starting_structure": "a calculated one from the Alexandria database"}, "ground_state": {"method": "r²SCAN", "program": "our DFT code", "energy_above_hull_meV_per_atom": 60, "magnetic_order": "none"}, "run_times": {"this_property": ["Our DFT code, r²SCAN single point with Bader charges (10 atoms, 432 k-points): 36 s on 4 vCPUs (AMD EPYC)."]}}